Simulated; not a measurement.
{"formula": "Cs2TeBr6", "space_group": "Fm-3m", "property": "relaxed structure and ground state", "method": {"name": "RPBE", "program": "dft", "in_general": "The crystal is relaxed with density functional theory in a plane-wave PAW code, using RPBE, a GGA functional, with spin. DFT starts from a learned potential's guess (PET-MAD or PET-OMat) where that lies near the starting structure, and from the starting structure too where the guess goes far. A few collinear magnetic orders are tried wherever a moment survives, and the relaxation keeps the starting symmetry unless such an order lowers it. All this is at 0 K, for perfectly ordered crystals, without zero-point energy, spin–orbit coupling, a Hubbard U or long-range dispersion forces."}, "values": {"volume_Å3_per_atom": 47.34, "density_g_per_cm3": 3.4, "formation_energy_eV_per_atom": -1.098, "band_gap_eV": 2.42, "least_direct_gap_eV": 2.52, "magnetic_order": "none"}, "structure": {"cell": {"a": 11.944}, "sites": [["Cs", "8c", 0.25, 0.25, 0.25], ["Te", "4a", 0, 0, 0], ["Br", "24e", 0.2317, 0, 0]], "relaxed_in": "RPBE", "starting_structure": "a measured one from the Crystallography Open Database", "before_relaxation": {"space_group": "Fm-3m", "cell": {"a": 10.873}, "sites": [["Cs", "8c", 0.25, 0.25, 0.25], ["Te", "4a", 0, 0, 0], ["Br", "24e", 0.2486, 0, 0]]}}, "measured": ["Measured at an unlisted temperature: a = 10.873 Å (Zeitschrift für Naturforschung B 42, 1273, 1987; COD 7222860). The relaxed volume is 32.6% larger. In the measured cell, the relaxed fractional coordinates put every atom within 0.19 Å of its measured place."], "notes_on_the_results": {"notes": ["Relaxed Cs₂TeBr₆: space group Fm-3m, 9 atoms in the primitive cell, 47.34 Å³ per atom, 3.40 g/cm³", "Neighbours: Cs has 12 Br at 4.23 Å [CsBr₁₂ cuboctahedron]. Te has 6 Br at 2.77 Å [TeBr₆ octahedron]. Br has 1 Te at 2.77 Å and 4 Cs at 4.23 Å.", "Formation energy: −1.098 eV per atom, from bcc Cs (space group Im-3m), trigonal Te (space group P3_121) and solid Br₂ (space group Cmce).", "Magnetism: no moments survive from a start with parallel spins.", "Band gap (RPBE): 2.42 eV, indirect, from W to L. The least direct gap is 2.52 eV, at L."]}, "run_times": {"this_calculation": ["RPBE single point (9 atoms, 3×3×3 k-mesh, spin-polarised): 6 s on 4 vCPUs (Intel Xeon).", "RPBE relaxation, 3 runs (9 atoms): from 10 s (3×3×3 k-mesh, 2 steps) to 20 s (5×5×5 k-mesh, 2 steps) on 4 vCPUs (Intel Xeon), summing to 47 s.", "RPBE single point with band energies, 2 runs (9 atoms, 3×3×3 k-mesh): 15 s (bands at 22 k-points) and 15 s (bands at 21 k-points) on 4 vCPUs (Intel Xeon).", "Together these used 5.5 vCPU-minutes."]}}